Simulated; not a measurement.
{"formula": "La7MnCl12", "space_group": "R-3", "property": "a calculation that gave no result", "of": {"calculation": "a fit to the energies of spin orders", "settings": {"transition": "Néel"}}, "method": {"name": "a fit to the energies of spin orders, for the crystal as relaxed in r²SCAN+rVV10", "program": "The DFT code for the ground state"}, "notes": ["The remaining notes are on the crystal's structure and ground state.", "Without a U, the gap in r²SCAN+rVV10 of a compound with moments on an open d shell can be several times too narrow.", "r²SCAN+rVV10 can choose the wrong magnetic order, or give one to a crystal that really has none."], "structure": {"cell": {"a": 14.817, "c": 10.129}, "sites": [["La", "3a", 0, 0, 0], ["La", "18f", 0.036, 0.1663, 0.3446], ["Mn", "3b", 0, 0, 0.5], ["Cl", "18f", 0.0233, 0.5746, 0.1635], ["Cl", "18f", 0.0405, 0.1756, 0.8432]], "relaxed_in": "r²SCAN+rVV10", "starting_structure": "a calculated one from the Alexandria database"}, "ground_state": {"method": "r²SCAN+rVV10", "program": "dft", "energy_above_hull_meV_per_atom": 95, "magnetic_order": "antiferromagnetic", "kind_of_order_is_decided_in_this_method": false}, "notes_on_the_results": {"notes": ["The calculation in r²SCAN+rVV10 gave no ordering temperature. The couplings were to be fitted to the energies of collinear orders. 6 runs were made, in cells of up to 40 atoms, of which 6 are left out, for moments that changed their sizes or directions. That leaves too few to fix the couplings, so there are no values. Spins that turn over or change size with their order don't follow a Heisenberg model."]}, "run_times": {"this_calculation": ["r²SCAN+rVV10 single point, 6 runs (40 atoms, spin-polarised): from 24 s (3×3×3 k-mesh) to 60 s (18 k-points) on 16 vCPUs (Intel Xeon), summing to 4.5 min."]}}